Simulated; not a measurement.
{"formula": "TiSiO4", "space_group": "F-43m", "property": "second-order optical susceptibility", "method": {"name": "r²SCAN perturbation theory to third order, for the electrons at low frequency with the ions held", "program": "The DFT code, with our own scripts for the figures over directions", "known_error": "In our tests on 17 crystals with gaps over 1.5 eV in r²SCAN, a main entry was typically 15% from the one measured with infrared light and at worst 3 times it, in NaNO₂, and small entries were far rougher."}, "notes": ["The response has local fields but no excitons, and keeps r²SCAN's own gap, which is about 4.6 eV on its k-mesh, though a mesh can miss the band edges.", "d is half of χ⁽²⁾, in Voigt's notation with x, y and z along a, b and c. Symmetry, and Kleinman's at low frequency, gives the entries that aren't listed, and all change sign in the inverted crystal.", "A powder's d is Kurtz and Perry's root mean square over orientations, which ignores phase matching. The largest d is a size, without its sign.", "Miller's ratio is the powder's d over the cube of the mean linear susceptibility.", "A direction in square brackets is a lattice vector's.", "The remaining notes are on the crystal's structure and ground state.", "In a wide-gap oxide of Ti, V, Nb, Ta, Mo or W, the gap in r²SCAN is typically 0 to 15% below the measured edge of absorption, by our tests."], "values": {"powder_d_pm_per_V": 3.99, "largest_d_with_pump_and_harmonic_polarised_alike_pm_per_V": 5.45, "light_polarised_for_that_d": "along [111]", "d_pm_per_V": {"d14": 4.72}, "refractive_index": 1.569, "miller_ratio_pm_per_V": 1.281}, "structure": {"cell": {"a": 7.89}, "sites": [["Ti", "4a", 0, 0, 0], ["Si", "4c", 0.25, 0.25, 0.25], ["O", "16e", 0.1316, 0.1316, 0.1316]], "relaxed_in": "r²SCAN", "starting_structure": "a calculated one from the Alexandria database"}, "ground_state": {"method": "r²SCAN", "program": "dft", "energy_above_hull_meV_per_atom": 85, "magnetic_order": "none"}, "run_times": {"this_property": ["r²SCAN DFPT Raman tensors and χ⁽²⁾ with their ground state (6 atoms, 3×3×3 k-mesh, further k-points of its own for the field's response): 15 s on 16 vCPUs (Intel Xeon)."]}}